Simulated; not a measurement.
{"formula": "Hf4GaC2Te", "space_group": "P-6m2", "property": "plasma frequency and Fermi velocity", "method": {"name": "r²SCAN", "program": "The DFT code and BoltzTraP2 26.3.1", "known_error": "In our tests on 28 metals, its plasma frequencies missed the measured ones by 13% in the median and were mostly too high, most of all in the magnets Fe and FeSn, at 1.7 and 2.6 times the measured."}, "notes": ["BoltzTraP2 interpolated the bands from 2168 irreducible k-points. The sums over the Fermi surface are at 300 K, without spin–orbit coupling. The plasma frequency is Drude's, unscreened. All electrons are taken to have one mean free path λ, which isn't calculated. Correlations that make electrons heavier are left out."], "structure": {"cell": {"a": 3.394, "c": 13.525}, "sites": [["Hf", "2g", 0, 0, 0.3406], ["Hf", "2h", "1/3", "2/3", 0.1624], ["Ga", "1a", 0, 0, 0], ["C", "2i", "2/3", "1/3", 0.2516], ["Te", "1d", "1/3", "2/3", 0.5]], "relaxed_in": "r²SCAN", "starting_structure": "a calculated one from the Open Quantum Materials Database"}, "values": {"plasma_frequency_eV": 3.4, "rms_fermi_velocity_1e5_m_per_s": 6.23, "resistivity_times_mean_free_path_1e-16_ohm_m2": 27.5, "lowest_plasma_frequency_eV": 1.86, "highest_plasma_frequency_eV": 3.95, "resistivity_times_mean_free_path_along_best_axis_1e-16_ohm_m2": 21.0, "resistivity_times_mean_free_path_along_worst_axis_1e-16_ohm_m2": 73.2}, "ground_state": {"method": "r²SCAN", "program": "dft", "energy_above_hull_meV_per_atom": 67, "magnetic_order": "none"}, "notes_on_the_results": {"notes": ["The plasma frequency is 3.95 eV in the ab plane and 1.86 along c, with a root mean square of 3.40. On their own k-mesh, these sums have 0.19 states per eV and atom at the Fermi level.", "The resistivity times λ is 21.0 × 10⁻¹⁶ Ω m² in the ab plane and 73.2 along c, with a harmonic mean of 27.5."]}, "run_times": {"this_property": ["r²SCAN single point with band energies, 2 runs (8 atoms, 432 k-points): 29 s (bands at 72 k-points) and 36 s (bands at 120 k-points) on 4 vCPUs (AMD EPYC).", "r²SCAN single point with band energies, 7 runs (8 atoms, 432 k-points): from 18 s (bands at 320 k-points) to 60 s (bands at 2,168 k-points) on 16 vCPUs (AMD EPYC), summing to 3.1 min.", "BoltzTraP2, band interpolation and Boltzmann transport, 5 runs (8 atoms, 7 bands): from 5 s (300 irreducible k-points) to 38 s (2,168 irreducible k-points) on 4 vCPUs (Intel Xeon), summing to 63 s.", "Together these used 59 vCPU-minutes."]}}